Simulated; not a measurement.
{"formula": "CaAu2Ge2", "space_group": "I4/mmm", "property": "phonon-limited electrical resistivity", "method": {"name": "An attempt at harmonic phonons and their coupling to the electrons by linear response in r²SCAN, without spin–orbit coupling", "program": "dft", "known_error": "In our tests, several metals that have been made had an imaginary phonon in PBEsol, and of the 48 that didn't, three had one in r²SCAN."}, "structure": {"cell": {"a": 4.456, "c": 10.295}, "sites": [["Ca", "2a", 0, 0, 0], ["Au", "4d", 0, 0.5, 0.25], ["Ge", "4e", 0, 0, 0.3818]], "relaxed_in": "r²SCAN", "starting_structure": "a measured one from the Crystallography Open Database"}, "values": {"resistivity_300K_microohm_cm": null}, "ground_state": {"method": "r²SCAN", "program": "dft", "energy_above_hull_meV_per_atom": 40, "magnetic_order": "none"}, "notes_on_the_results": {"notes": ["No value is given. Its phonons are real at the calculated wavevectors but come out imaginary between them, as they do in a crystal that is nearly unstable, or on a mesh that is too coarse. One such is 0.5i meV, which may be a real instability or the interpolation's fault. There were 3 runs, in which the phonons' mesh, the k-points and the Fermi surface's mesh stood for supercells of the following widths. At 13, 38 and 101 Å, some phonons came out imaginary between the calculated wavevectors. At 16, 33 and 98 Å, the same happened. At 22, 44 and 132 Å, the same happened. No larger mesh was tried, by our limits on a calculation's memory and time. Spin–orbit coupling is left out, which may matter with Au."]}, "run_times": {"this_property": ["r²SCAN single point, 2 runs (5 atoms): 4 s (75 k-points) and 9 s (864 k-points) on 4 vCPUs (AMD EPYC).", "r²SCAN relaxation (5 atoms, 400 k-points, 3 steps): 9 s on 4 vCPUs (AMD EPYC).", "r²SCAN DFPT electron–phonon coupling with its ground state, Boltzmann resistivity and Eliashberg equations, completed despite an imaginary phonon, 3 runs (5 atoms): from 8.1 min (256 k-points, 32-point q-mesh, 6,912-point fine k- and q-mesh) to 75 min (600 k-points, 75-point q-mesh, 16,200-point fine k- and q-mesh) on 60 vCPUs (Intel Xeon), summing to 1.7 h.", "Together these used 100 vCPU-hours."]}}